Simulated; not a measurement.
{"formula": "La4NiPt3", "space_group": "Pmm2", "property": "relaxed structure and formation energy", "method": {"name": "r²SCAN", "program": "our DFT code", "known_error": "On alloys and other crystals with few anions or none in our tests, it missed measured formation enthalpies by 0.05 eV per atom and volumes by 1.5% on average. Its competing phases and elements may have used any of our builds. Put on one zero, their energies agreed within 0.13 meV per atom in nine of ten, but about one magnetic run in fifty ended in another state."}, "notes": ["A learned potential took the relaxation's first steps, and DFT finished it. No distortion of lower symmetry was looked for, except any that an order of spins or orbitals brings, so the crystal may be unstable against one.", "The values with spin–orbit coupling rest on a further run, with no atom moved. All the others leave it out. In our tests on six compounds, our DFT code and VASP differed by 0.01 eV per atom on average in the coupling's effect on the formation energy.", "The hull is built from a list of measured and predicted phases of these elements, in the same method. Most of those were relaxed by a learned potential and then loosely by DFT, which in a few left the potential's cell as it was.", "In our tests the cohesive energies of 22 transition metals missed by 0.4 eV per atom on average, and a compound carries its elements' errors in proportion.", "The states at the Fermi level are averaged over about 0.1 eV.", "A label such as La1 counts that element's sites, in the structure's order.", "The formation energy is relative to double hcp La, ferromagnetic fcc Ni and fcc Pt.", "Our list of phases has no other structure of this formula, so none was compared."], "values": {"formation_energy_eV_per_atom": -1.015, "energy_above_hull_meV_per_atom": 6, "cohesive_energy_eV_per_atom": 5.69, "band_gap_eV": 0.0, "states_at_fermi_level_per_eV_per_atom": 0.74, "unenhanced_sommerfeld_coefficient_mJ_per_K2_per_mol_of_atoms": 1.75, "density_g_per_cm3": 10.06, "volume_Å3_per_atom": 24.75, "magnetic_order": "none", "formation_energy_with_spin_orbit_eV_per_atom": -0.989, "band_gap_with_spin_orbit_eV": 0.0, "states_at_fermi_level_with_spin_orbit_per_eV_per_atom": 0.72, "dimensions_of_bonding": 3, "is_polar": true, "nearest_neighbours_Å": {"Ni–Pt": 2.89, "La–Pt": 3.02}, "neighbours": {"La1": "6 Pt (4 at 3.05 and 2 at 3.25 Å), 1 Ni at 3.06 Å and 8 La (2 at 3.80, 4 at 3.91 and 2 at 3.98 Å)", "La2": "7 Pt (4 at 3.04, 1 at 3.13 and 2 at 3.22 Å) and 8 La (2 at 3.80, 4 at 3.95 and 2 at 3.98 Å)", "La3": "5 Pt (1 at 3.05 and 4 at 3.06 Å), 2 Ni at 3.10 Å and 8 La (2 at 3.70, 4 at 3.95 and 2 at 3.98 Å)", "La4": "3 Pt (1 at 3.02 and 2 at 3.10 Å), 4 Ni at 3.06 Å and 8 La (2 at 3.70, 4 at 3.91 and 2 at 3.98 Å)", "Ni": "2 Pt at 2.89 Å and 7 La (5 at 3.06 and 2 at 3.10 Å)", "Pt1": "2 Ni at 2.89 Å and 7 La (4 at 3.06, 2 at 3.10 and 1 at 3.13 Å)", "Pt2 and Pt3": "7 La at 3.02 to 3.25 Å and 2 Pt at 3.04 Å"}, "shortest_distances_of_other_pairs_Å": {"Ni–Ni": 3.98}, "lowest_mixture_of_other_formulas": [{"formula": "La4Pt3", "space_group": "R-3c", "share_of_atoms": 0.492, "formation_energy_eV_per_atom": -1.126, "structure_is_from": "Alexandria"}, {"formula": "LaPt", "space_group": "Cmcm", "share_of_atoms": 0.328, "formation_energy_eV_per_atom": -1.273, "structure_is_from": "the Materials Project"}, {"formula": "La7Ni16", "space_group": "I-42m", "share_of_atoms": 0.18, "formation_energy_eV_per_atom": -0.278, "structure_is_from": "the Materials Project"}], "energy_above_that_mixture_meV_per_atom": 6}, "structure": {"cell": {"a": 3.978, "b": 4.499, "c": 11.066}, "sites": [["La", "1a", 0, 0, 0], ["La", "1b", 0, 0.5, 0.2764], ["La", "1c", 0.5, 0, 0.5086], ["La", "1d", 0.5, 0.5, 0.7741], ["Ni", "1a", 0, 0, 0.7231], ["Pt", "1b", 0, 0.5, 0.5596], ["Pt", "1c", 0.5, 0, 0.2327], ["Pt", "1d", 0.5, 0.5, 0.0475]], "relaxed_in": "r²SCAN", "before_relaxation": {"source": "a calculated one from the Alexandria database", "space_group": "Pmm2", "cell": {"a": 3.985, "b": 4.521, "c": 11.122}, "sites": [["La", "1a", 0, 0, 0], ["La", "1b", 0, 0.5, 0.2754], ["La", "1c", 0.5, 0, 0.5073], ["La", "1d", 0.5, 0.5, 0.7734], ["Ni", "1a", 0, 0, 0.7222], ["Pt", "1b", 0, 0.5, 0.558], ["Pt", "1c", 0.5, 0, 0.2316], ["Pt", "1d", 0.5, 0.5, 0.0465]]}}, "notes_on_the_results": {"notes": ["The relaxed crystal is itself among the listed phases, one from Alexandria.", "No lower state came from starting with parallel or opposed spins."]}, "run_times": {"relaxation_and_ground_state": ["The learned potential PET-OMat, first guess at the structure, which DFT may not use (8 atoms): 9 s on 4 vCPUs (AMD EPYC).", "Our DFT code, r²SCAN single point, 13 runs (8 atoms): from 16 s (168 k-points, light settings) to 38 s (432 k-points) on 4 vCPUs (AMD EPYC), summing to 6.6 min.", "Our DFT code, r²SCAN relaxation, 2 runs (8 atoms, 5 steps): 13 s (192 k-points) and 26 s (432 k-points) on 16 vCPUs (AMD EPYC).", "Our DFT code, r²SCAN single point with band energies (8 atoms, 240 k-points, bands at 225 k-points): 17 s on 16 vCPUs (AMD EPYC).", "Our DFT code, r²SCAN single point with density of states (8 atoms, 120 k-points, 960-point k-mesh for the density of states): 16 s on 16 vCPUs (AMD EPYC).", "Our DFT code, r²SCAN+SOC single point with density of states (8 atoms, 120 k-points, 960-point k-mesh for the density of states): 44 s on 16 vCPUs (AMD EPYC).", "Together these used 58 vCPU-minutes."]}}